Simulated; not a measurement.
{"formula": "Ba3Rh6PtB2", "space_group": "R-3m", "property": "orbital make-up of the electronic states", "method": {"name": "r²SCAN, with Löwdin's projections of the states", "program": "our DFT code", "known_error": "In our tests on 61 crystals, our DFT code and VASP agreed within 0.05 eV on a centre and 1 point on a share nine times in ten, but another choice of orbitals often changes a share by 10 to 60% of itself, and typically moves a centre by 0.1 eV, or by 0.3 for an early metal's d and 0.7 for a metal's p."}, "notes": ["Our DFT code projects the states on free atoms' orbitals, made orthogonal by Löwdin's method, and our own script averages over energy, so counts and shares are approximate.", "A shell's centre is the mean energy of the middle 80% of its filled states, over all its element's atoms, and its marks are the means around their 10% and 90% points. Its count includes its share of the bonds, so a formally empty shell has one too.", "Energies are from the Fermi level, and states are counted down to −12 eV, or −17 for Ba 5p and B 2p. A shell may have gaps between its marks, so its centre is a mean and needn't be a level. Weight in a distant band can pull a mark far out, and the centre too.", "Densities of states are of both spins, and are converged to about 5%, except beside narrow peaks and in dips. Those at the Fermi level are averaged over about 0.1 eV, so beside a steep edge they take in its tail.", "The rest of the states lies in shells that aren't named, such as most elements' outer s, or in no orbital, as between the atoms. Most metals' empty p shells aren't projected on, so their neighbours' counts and shares take in part of that weight.", "The empty d shell of Ba is projected on for the shares, and not for the counts.", "The d shell of Ba is wide enough to take in part of the neighbours' states, so its weight at the Fermi level can be too high.", "These states are calculated without spin–orbit coupling, which would split Ba 5p and Pt 5d."], "structure": {"cell": {"a": 5.645, "c": 22.967}, "sites": [["Ba", "3a", 0, 0, 0], ["Ba", "6c", 0, 0, 0.1443], ["Rh", "18h", 0.1596, 0.8404, 0.396], ["Pt", "3b", 0, 0, 0.5], ["B", "6c", 0, 0, 0.3295]], "relaxed_in": "r²SCAN", "starting_structure": "a calculated one from the Open Quantum Materials Database"}, "values": {"filled_shells": {"Ba 5p": {"electrons_per_atom": 5.9, "centre_eV": -13.11, "lower_mark_eV": -14.1, "upper_mark_eV": -11.2}, "Rh 4d": {"electrons_per_atom": 8.4, "centre_eV": -2.11, "lower_mark_eV": -4.4, "upper_mark_eV": -0.6}, "Pt 5d": {"electrons_per_atom": 9.2, "centre_eV": -2.78, "lower_mark_eV": -3.9, "upper_mark_eV": -1.1}, "B 2p": {"electrons_per_atom": 2.3, "centre_eV": -3.98, "lower_mark_eV": -5.5, "upper_mark_eV": -1.4}}, "states_at_the_fermi_level_per_eV_per_atom": 0.47, "mean_states_per_eV_per_atom_in_ranges_from_the_fermi_level": {"−1.5 to 0 eV": 1.32, "−0.3 to 0 eV": 0.48, "0 to 0.3 eV": 0.49, "0 to 1.5 eV": 0.37}, "shares_at_the_fermi_level_percent": {"Rh 4d": 63, "Ba 5d": 12, "B 2p": 7, "Pt 5d": 6, "the rest": 13}, "states_at_the_fermi_level_per_eV_per_atom_of_its_element": {"Ba 5d": 0.22, "Rh 4d": 0.58, "Pt 5d": 0.31, "B 2p": 0.19}}, "ground_state": {"method": "r²SCAN", "program": "our DFT code", "energy_above_hull_meV_per_atom": 0, "magnetic_order": "none"}, "notes_on_the_results": {"notes": ["Within 1.5 eV of the Fermi level the density of states, per eV and atom and averaged over about 0.1 eV, is highest (1.94) at −0.85 eV. Within 1.5 eV of the Fermi level it is lowest (0.20) at +1.30 eV."]}, "run_times": {"this_property": ["Our DFT code, r²SCAN single point with density of states, 2 runs (12 atoms, 8×8×8 k-mesh, 14×14×14 k-mesh for the density of states): 41 s each on 16 vCPUs (AMD EPYC).", "Of these, the runs added for the analysis of the shells (methods run: r²SCAN) used 11 vCPU-minutes.", "Of these, the runs added for the analysis of the Fermi level (methods run: r²SCAN) used 11 vCPU-minutes.", "A calculation may also rest on runs that weren't added for it."]}}